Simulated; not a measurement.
{"formula": "Sc8C3N", "space_group": "R-3m", "property": "magnetic ground state among collinear orders", "method": {"name": "r²SCAN", "program": "dft", "known_error": "On metals with no moment on V to Ni or in an f shell in our tests, it told rightly whether a magnet has a net moment or is an antiferromagnet in 4 of 7, gave moments to 7 of 18 that have no magnetic order, and made weak magnets' moments several times too large. Its competing phases and elements may have used one too. Put on one zero, their energies agreed within 0.13 meV per atom in nine of ten, but about one magnetic run in fifty ended in another state."}, "structure": {"cell": {"a": 6.607, "c": 16.362}, "sites": [["Sc", "6c", 0, 0, 0.243], ["Sc", "18h", 0.1661, 0.8339, 0.575], ["C", "9d", 0.5, 0, 0.5], ["N", "3b", 0, 0, 0.5]], "relaxed_in": "r²SCAN", "starting_structure": "a calculated one from the Alexandria database"}, "values": {"magnetic_order": "none", "kind_of_order_is_decided_in_this_method": true, "net_moment_μB_per_formula_unit": 0.0}, "ground_state": {"method": "r²SCAN", "program": "dft", "energy_above_hull_meV_per_atom": 0}, "notes_on_the_results": {"notes": ["No lower state came from starting with parallel spins."]}}